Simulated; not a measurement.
{"formula": "Ba4PdSI2", "space_group": "P2/m", "property": "Bader charges", "method": {"name": "r²SCAN+rVV10, with Bader's analysis of the density", "program": "our DFT code", "known_error": "In our tests on over 100 crystals, our DFT code's and VASP's mean charges of an element differed by 0.01 e in the median, and by about 0.3 e at most, in perchlorates, where our DFT code's match a calculation with all the electrons."}, "notes": ["Sites are numbered by element in the order of the structure's list, and are given only where an element's atoms differ by 0.05 e or more.", "A Bader charge is not an oxidation state: in a salt it's usually smaller, and in an alloy it also counts how the atoms share the space.", "Our own script averages the atoms' charges, and gives any maximum of the density on a bond between two like atoms of a non-metal or metalloid to those atoms.", "Electrons between the atoms, as in an electride, count as an atom's unless the density has a maximum there.", "The values leave out spin–orbit coupling."], "caution": "The crystal's structure or ground state is in some doubt; see the notes after the results.", "structure": {"cell": {"a": 8.189, "b": 4.547, "c": 8.71, "beta": 107.76}, "sites": [["Ba", "2m", 0.2675, 0, 0.7929], ["Ba", "2n", 0.2272, 0.5, 0.2], ["Pd", "1a", 0, 0, 0], ["S", "1e", 0.5, 0.5, 0], ["I", "1f", 0, 0.5, 0.5], ["I", "1g", 0.5, 0, 0.5]], "relaxed_in": "r²SCAN+rVV10", "starting_structure": "a calculated one from the Alexandria database"}, "values": {"mean_charges_e": {"Ba": 1.26, "Pd": -1.79, "S": -1.53, "I": -0.87}, "charges_of_unlike_sites_e": {"Ba1": 1.32, "Ba2": 1.21}, "mean_basin_volumes_Å3": {"Ba": 30.5, "Pd": 43.9, "S": 37.5, "I": 52.7}}, "ground_state": {"method": "r²SCAN+rVV10", "program": "our DFT code", "energy_above_hull_meV_per_atom": 29, "magnetic_order": "ferromagnetic", "kind_of_order_is_decided_in_this_method": false}, "notes_on_the_results": {"notes": ["The remaining notes are on the crystal's structure and ground state.", "The magnetic order is undecided, since the lowest states are too close to rank with confidence. DFT often gives a metal weak moments that the real one lacks, so this one's may not be real."]}, "run_times": {"this_property": ["Our DFT code, r²SCAN+rVV10 single point with Bader charges (8 atoms, 288 k-points, spin-polarised): 71 s on 16 vCPUs (Intel Xeon)."]}}